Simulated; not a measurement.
{"formula": "Cu2ZnSiTe2Se2", "space_group": "C2", "property": "relaxed structure and formation energy", "method": {"name": "r²SCAN", "program": "dft", "known_error": "On compounds other than oxides and halides in our tests, it missed measured formation enthalpies by 0.06 eV per atom and volumes by 1.6% on average. Its competing phases and elements may have used any of our builds. Put on one zero, their energies agreed within 0.13 meV per atom in nine of ten, but about one magnetic run in fifty ended in another state."}, "notes": ["A learned potential took the relaxation's first steps, and DFT finished it. No distortion of lower symmetry was looked for, except any that an order of spins or orbitals brings, so the crystal may be unstable against one.", "The values with spin–orbit coupling rest on a further run, with no atom moved. All the others leave it out.", "The hull is built from a list of measured and predicted phases of these elements, in the same method. Most of those were relaxed by a learned potential and then loosely by DFT, which in a few left the potential's cell as it was.", "In our tests the cohesive energies of 22 transition metals missed by 0.4 eV per atom on average, and a compound carries its elements' errors in proportion.", "The formation energy is relative to fcc Cu, hcp Zn, diamond Si, trigonal Te and trigonal Se.", "Our list of phases has no other structure of this formula, so none was compared.", "r²SCAN puts Cu's and Ag's filled d levels too high, so such a compound's gap is typically 0.6 to 1.1 eV too narrow, and can close."], "values": {"formation_energy_eV_per_atom": -0.343, "energy_above_hull_meV_per_atom": 37, "cohesive_energy_eV_per_atom": 3.28, "band_gap_eV": 0.72, "gap_is_direct": true, "least_direct_gap_eV": 0.72, "density_g_per_cm3": 5.54, "volume_Å3_per_atom": 23.75, "magnetic_order": "none", "formation_energy_with_spin_orbit_eV_per_atom": -0.338, "band_gap_with_spin_orbit_eV": 0.62, "least_direct_gap_with_spin_orbit_eV": 0.62, "dimensions_of_bonding": 3, "is_polar": true, "nearest_neighbours_Å": {"Si–Se": 2.33, "Cu–Se": 2.41, "Zn–Se": 2.5, "Si–Te": 2.54}, "neighbours": {"Cu": "2 Se at 2.41 Å and 2 Te at 2.55 Å [CuSe₂Te₂ tetrahedron, angles 102 to 116°]", "Zn": "2 Se at 2.50 Å and 2 Te at 2.66 Å [ZnSe₂Te₂ tetrahedron, angles 106 to 112°]", "Si": "2 Se at 2.33 Å and 2 Te at 2.54 Å [SiSe₂Te₂ tetrahedron, angles 106 to 115°]", "Te": "1 Si at 2.54 Å, 2 Cu at 2.55 Å and 1 Zn at 2.66 Å", "Se": "1 Si at 2.33 Å, 2 Cu at 2.41 Å and 1 Zn at 2.50 Å"}, "shortest_distances_of_other_pairs_Å": {"Cu–Cu": 3.84, "Zn–Si": 3.91, "Cu–Si": 3.92, "Cu–Zn": 3.98}, "lowest_mixture_of_other_formulas": [{"formula": "Cu3SiTe4", "space_group": "I-42m", "share_of_atoms": 0.438, "formation_energy_eV_per_atom": -0.135, "structure_is_from": "Alexandria"}, {"formula": "ZnSe", "space_group": "F-43m", "share_of_atoms": 0.25, "formation_energy_eV_per_atom": -0.851, "structure_is_from": "the Materials Project"}, {"formula": "SiSe2", "space_group": "P2_1/c", "share_of_atoms": 0.188, "formation_energy_eV_per_atom": -0.526, "structure_is_by_analogy": true}, {"formula": "Cu7Te4", "space_group": "P-3m1", "share_of_atoms": 0.086, "formation_energy_eV_per_atom": -0.081, "structure_is_from": "OQMD"}, {"formula": "Cu4Si", "space_group": "P2_13", "share_of_atoms": 0.039, "formation_energy_eV_per_atom": -0.081, "structure_is_from": "our own calculations"}], "energy_above_that_mixture_meV_per_atom": 37}, "structure": {"cell": {"a": 12.779, "b": 5.76, "c": 5.737, "beta": 115.88}, "sites": [["Cu", "4c", 0.2498, 0, 0.2779], ["Zn", "2a", 0, 0.4869, 0], ["Si", "2b", 0, 0.0264, 0.5], ["Te", "4c", 0.1314, 0.7658, 0.8697], ["Se", "4c", 0.1234, 0.2446, 0.3836]], "relaxed_in": "r²SCAN", "before_relaxation": {"source": "a calculated one from the Open Quantum Materials Database", "space_group": "C2", "cell": {"a": 12.871, "b": 5.807, "c": 5.792, "beta": 115.96}, "sites": [["Cu", "4c", 0.2496, 0, 0.2782], ["Zn", "2a", 0, 0.4845, 0], ["Si", "2b", 0, 0.0234, 0.5], ["Te", "4c", 0.132, 0.764, 0.8709], ["Se", "4c", 0.124, 0.2432, 0.385]]}}, "notes_on_the_results": {"notes": ["Through its 2 Te and 2 Se, Cu shares corners with 4 Cu (Cu–Se/Te–Cu 106 to 115°), 4 Zn and 4 Si. Through its 2 Te and 2 Se, Zn shares corners with 8 Cu and 4 Si. Through its 2 Te and 2 Se, Si shares corners with 8 Cu and 4 Zn.", "The SiSe₂ in the mixture lies 9 meV per atom below a measured form, which is in space group Ibam (COD 2107125).", "No moments survive from a start with parallel spins.", "The band gap is direct, at Γ."]}, "run_times": {"relaxation_and_ground_state": ["The learned potential PET-MAD, first guess at the structure, which DFT may not use (8 atoms): 14 s on 4 vCPUs (Intel Xeon).", "r²SCAN single point, 4 runs (8 atoms): from 10 s (60 k-points) to 25 s (256 k-points) on 4 vCPUs (AMD EPYC), summing to 71 s.", "r²SCAN relaxation (8 atoms, 96 k-points, 5 steps): 10 s on 16 vCPUs (AMD EPYC).", "r²SCAN single point with band energies (8 atoms, 135 k-points, bands at 172 k-points): 15 s on 16 vCPUs (AMD EPYC).", "r²SCAN single point with band energies (8 atoms, 135 k-points, bands at 5 k-points): 18 s on 4 vCPUs (AMD EPYC).", "r²SCAN+SOC single point with band energies (8 atoms, 60 k-points, bands at 11 k-points): 14 s on 16 vCPUs (AMD EPYC).", "Together these used 17 vCPU-minutes."]}}